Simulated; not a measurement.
{"property": "core-level binding energies and their shifts (XPS)", "surface": "hydroxylated bixbyite In₂O₃(111), with 3.4 bridging OH per nm²", "species": "What this step leaves on the surface.", "step": "First ligand exchange, on hydroxylated bixbyite In₂O₃(111), with 3.4 bridging OH per nm²: Si₂Cl₆ binds at O–H and loses Cl as HCl", "equation": "O–H* + Si₂Cl₆ → O–Si(SiCl₃)Cl₂* + HCl", "notation": "A star marks what is bound to the surface. SiCl₃ is trichlorosilyl.", "molecules": ["Si₂Cl₆, hexachlorodisilane (HCDS)", "HCl, hydrogen chloride"], "structure_from": "r²SCAN+rVV10 in our DFT code relaxed it, after a search with a learned potential. In that functional the step's energy is -1.22 eV, where a negative one is downhill. That doesn't show that the step occurs, and the product may have lower forms.", "series": ["Core levels after a step on several surfaces: Si₂Cl₆ binds at X–H and loses Cl as HCl, changing the surface", "Core levels after a step on hydroxylated bixbyite In₂O₃(111), with 3.4 bridging OH per nm²: a precursor of Si binds at O–H and loses Cl as HCl, changing the rest of the precursor"], "slab": "The slab was cut from the bulk crystal, with 3 trilayers, of which the lowest is held. Water was split on it, at places that were sought with the learned potential PET-MAD and ranked in r²SCAN+rVV10. Its back has the same ending, which is held too. Here its cell has 78 O, 48 In, 11 H, 2 Si and 5 Cl in all, on 1.78 nm², which makes 0.56 of the added species per nm².", "definition": "A binding energy is the energy that takes one electron out of that atom's core shell, with the other electrons relaxed and the nuclei held, as in the main line of an X-ray photoelectron spectrum (XPS). It counts from the clean face's vacuum level, with the substrate's own lines held where they are on the clean face, as spectra are aligned in practice. A measured spectrum counts from the sample's Fermi level, and so lies several eV lower, so it's the distances between the lines here, the substrate's included, that compare with one. A shift is this line less the other, so that a positive one is a higher binding energy. Its initial-state part is the change in the depth of the shell's Kohn–Sham level without a hole, and its final-state part is the rest, which is negative where the hole is better screened. Satellites, multiplets and vibrations are left out.", "method": "Plane-wave PAW DFT in VASP 6.6.1, in r²SCAN, HSE06 and PBEsol, all on that one structure, with a cutoff of 450 eV, real-space projectors, Gaussian smearing of 0.05 eV, the Γ point, and the Coulomb kernel cut off across the vacuum. The PAW files are O, In_d, H, Si_GW and Cl_GW. Each energy is the difference of two self-consistent total energies, with and without the hole (ΔSCF). The hole is spherical and has no spin, and the rest of the core is frozen. The runs have no spin. The electron leaves the slab. Our own classical correction turns the thin slab, with a hole in every cell, into a thick solid with one hole. It treats the hole as a charge in a layered dielectric (after Komsa and Pasquarello, Phys. Rev. Lett. 110, 095505, 2013), whose permittivity is the slab's own answer to a field in r²SCAN. With a hole the bands' fillings are held, with few or no empty bands, so VASP's warnings of too few bands and of their order are expected. The energy is minimised until a step gains under 3 meV, or for at most 16 steps (twice, if those still gain over 30), in PBEsol from the ground state's orbitals, and then in each other functional from the last one's. That aims at the state which grows out of the ground state, though where the hole pulls an empty level down, electrons can drift into it. Charges are Bader's, from critic2, and count the hole's own. They're only a rough guide to a shift, since a hole makes its atom's basin swell, and the border between two atoms of one element moves easily. So a species' gain of Bader electrons overstates what the hole draws from the slab, most of all where its atom is bonded to the surface. A bond here is a distance within about 0.4 Å of the sum of two covalent radii. For H that is 0.3 Å, so a line's fragment may be named without an H that bridges to the surface.", "scale": "The calculation gives only differences, so each functional is made to match one measured line of each element, which no shift depends on: Si 2p3/2 at 107.1 eV in SiH4 gas (our estimate from the 107.3 eV that Ozaki et al., 2016 give for Si 2p, which we take for the doublet's centre); Cl 2p3/2 at 207.39 eV in HCl gas (as given by Beach, 1985); O 1s at 539.9 eV in H2O gas (as given by Ozaki et al., 2016); In 3d5/2 at 443.9 eV from the Fermi level in indium (as given by the X-Ray Data Booklet), with HSE06 made to match r²SCAN on InMe3 gas instead. ", "known_errors": "Our lab check was on OH, water and small molecules on oxides, half of them on TiO₂. r²SCAN missed 14 measured shifts between two lines of one element in one sample by 0.30 eV on average, or 11% of their mean size (HSE06 by 0.31 eV and PBEsol by 0.29 eV), and by 1.1 at most, and had the right sign in 14 of the 14 of 0.2 eV or more. It missed 4 distances between lines of unlike elements by 0.34 eV on average, or 0.16% (HSE06 by 0.26 eV and PBEsol by 0.53 eV), and by 0.5 at most. That met our own marks. It had no case like this one, with such a species on this sort of substrate, so these values' errors may be larger. The scale of In is set in a metallic crystal, and carries over to other materials less well. On such scales r²SCAN's binding energies of gases were off from measurements by -0.1 to +0.1 eV for Sn, -1.2 to -0.3 eV for Ti, -1.1 to -0.3 eV for Cr, +0.3 to +0.4 eV for Fe and +0.2 to +0.9 eV for Co (at most 0.3%), and no other element was tested. A distance between such a line and another element's has that error too, and shifts between like compounds should be surer. On the molecules by which we chose the PAW files, r²SCAN's shifts differed on average from those of all-electron PySCF, whose whole core relaxes, by 0.18 eV for Si (7%; 6 molecules; 0.11 eV in the final-state part alone), 0.09 eV for Cl (3%; 7 molecules; 0.03 eV in the final-state part alone), 0.03 eV for O (2%; 8 molecules; 0.05 eV in the final-state part alone) and 0.04 eV for In (2%; 3 molecules; 0.08 eV in the final-state part alone). In tests on a few insulators and semiconductors, a line moved by 0.03 eV on average and 0.16 at most with the holes twice as far apart, at the same coverage (21 holes, in PBEsol); by 0.03 eV on average and 0.10 at most with a thicker slab (9 holes, in PBEsol); by 0.01 eV on average and 0.08 at most with a finer k-mesh (15 holes, in PBEsol); by 0.03 eV on average and 0.13 at most with a cutoff of 600 eV and exact projectors (9 holes, in r²SCAN). Between our thin slabs of one compound, the distance of the substrate's own lines from each other varies by up to about 0.4 eV (0.7 in SrTiO₃). No shift of a surface species from a free molecule was checked against measurements, and such a one also has the error of the face's vacuum level. The lines are for this coverage, and include the field of the species in the other cells. In three PBEsol tests outside metals, a quarter of the coverage moved a line by 0.14 to 0.37 eV, or 14 to 27% of the species' change to the vacuum level. A line also depends on its structure: bonds 0.02 Å shorter moved one molecule's Hf 4f by 0.22 eV.", "doubts_on_the_structure": ["Each line's atom is described by its bonds in the structure that was used."], "substrate": {"about": "Its own lines are of a hole on one atom near the clean slab's middle, which is only 4 Å under its outermost atoms, moved by their initial-state shifts to the mean of that element's atoms there.", "binding_energy_eV": {"In 3d5/2": {"r²SCAN": 448.24, "HSE06": 448.26, "PBEsol": 448.19}, "O 1s": {"r²SCAN": 533.87, "HSE06": 533.83, "PBEsol": 534.06}}, "standard_deviation_of_those_atoms'_levels_in_r²SCAN_eV": {"In": 0.26, "O": 0.22}, "electronic_permittivity_in_the_slab's_middle_in_r²SCAN": 4.3, "change_of_the_vacuum_level_from_the_clean_face's_in_r²SCAN_eV": 1.09}, "lines": [{"line": "Si 2p3/2", "atom": "Si1", "which_is": "Si in Cl5Si2, bonded to 2 Cl and Si, and to 2 O of the surface", "atoms_like_it_with_itself": 1, "bond_lengths_ang": {"Cl": [2.13, 2.23], "Si": [2.38], "surface O": [1.65, 1.83]}, "height_over_the_clean_face's_outermost_heavy_atom_ang": 1.2, "binding_energy_eV": {"r²SCAN": 106.62, "HSE06": 106.71, "PBEsol": 106.47}, "shifts": [{"from": "free Si2Cl6's Si bonded to 3 Cl and Si", "eV": {"r²SCAN": -2.56, "HSE06": -2.59, "PBEsol": -2.58}, "initial-state_part_in_r²SCAN_eV": -1.51, "final-state_part_in_r²SCAN_eV": -1.05}], "in_r²SCAN": {"bader_charge_without_and_with_the_hole_e": [2.63, 1.78], "species'_gain_of_bader_electrons_with_the_hole": 0.41, "correction_for_the_hole's_images_already_included_eV": 2.06}}, {"line": "Cl 2p3/2", "atom": "Cl2", "which_is": "Cl in Cl5Si2, bonded to Si", "atoms_like_it_with_itself": 1, "bond_lengths_ang": {"Si": [2.23]}, "hydrogen_bonds": ["accepted from O, 2.57 Å from the H"], "height_over_the_clean_face's_outermost_heavy_atom_ang": 2.0, "binding_energy_eV": {"r²SCAN": 202.63, "HSE06": 202.59, "PBEsol": 202.68}, "shifts": [{"from": "free Si2Cl6's Cl bonded to Si", "eV": {"r²SCAN": -3.83, "HSE06": -3.88, "PBEsol": -3.74}, "initial-state_part_in_r²SCAN_eV": -2.53, "final-state_part_in_r²SCAN_eV": -1.3}], "in_r²SCAN": {"bader_charge_without_and_with_the_hole_e": [-0.75, -0.01], "species'_gain_of_bader_electrons_with_the_hole": 0.15, "correction_for_the_hole's_images_already_included_eV": 2.11}}, {"line": "Cl 2p3/2", "atom": "Cl3", "which_is": "Cl in Cl5Si2, bonded to Si", "atoms_like_it_with_itself": 4, "bond_lengths_ang": {"Si": [2.04]}, "height_over_the_clean_face's_outermost_heavy_atom_ang": 2.2, "binding_energy_eV": {"r²SCAN": 204.08, "HSE06": 204.06, "PBEsol": 204.03}, "shifts": [{"from": "free Si2Cl6's Cl bonded to Si", "eV": {"r²SCAN": -2.38, "HSE06": -2.4, "PBEsol": -2.39}, "initial-state_part_in_r²SCAN_eV": -1.4, "final-state_part_in_r²SCAN_eV": -0.98}], "in_r²SCAN": {"bader_charge_without_and_with_the_hole_e": [-0.73, 0.01], "species'_gain_of_bader_electrons_with_the_hole": 0.13, "range_of_the_like_atoms'_initial-state_shifts_from_this_one_eV": [-0.22, 0.46], "correction_for_the_hole's_images_already_included_eV": 2.16}}, {"line": "Si 2p3/2", "atom": "Si4", "which_is": "Si in Cl5Si2, bonded to 3 Cl and Si", "atoms_like_it_with_itself": 1, "bond_lengths_ang": {"Cl": [2.04, 2.05, 2.13], "Si": [2.38]}, "height_over_the_clean_face's_outermost_heavy_atom_ang": 2.1, "binding_energy_eV": {"r²SCAN": 106.87, "HSE06": 106.98, "PBEsol": 106.74}, "shifts": [{"from": "free Si2Cl6's Si bonded to 3 Cl and Si", "eV": {"r²SCAN": -2.31, "HSE06": -2.32, "PBEsol": -2.31}, "initial-state_part_in_r²SCAN_eV": -1.29, "final-state_part_in_r²SCAN_eV": -1.02}], "in_r²SCAN": {"bader_charge_without_and_with_the_hole_e": [1.86, 1.33], "species'_gain_of_bader_electrons_with_the_hole": 0.18, "correction_for_the_hole's_images_already_included_eV": 2.15}}, {"line": "O 1s", "atom": "O5", "which_is": "surface O bonded to H and In, and to Si of the species", "atoms_like_it_with_itself": 1, "bond_lengths_ang": {"H": [0.97], "In": [2.21], "species Si": [1.83]}, "height_over_the_clean_face's_outermost_heavy_atom_ang": 0.8, "binding_energy_eV": {"r²SCAN": 536.44, "HSE06": 536.4, "PBEsol": 536.43}, "shifts": [{"from": "the substrate's own line", "eV": {"r²SCAN": 2.57, "HSE06": 2.58, "PBEsol": 2.37}, "initial-state_part_in_r²SCAN_eV": 1.23, "final-state_part_in_r²SCAN_eV": 1.34}], "in_r²SCAN": {"bader_charge_without_and_with_the_hole_e": [-1.39, null], "correction_for_the_hole's_images_already_included_eV": 2.0}}, {"line": "In 3d5/2", "atom": "In6", "which_is": "surface In bonded to 5 O", "atoms_like_it_with_itself": 1, "bond_lengths_ang": {"O": [2.09, 2.12, 2.13, 2.17, 2.27]}, "height_over_the_clean_face's_outermost_heavy_atom_ang": -1.5, "binding_energy_eV": {"r²SCAN": 448.74, "HSE06": 448.79, "PBEsol": 448.66}, "shifts": [{"from": "the substrate's own line", "eV": {"r²SCAN": 0.49, "HSE06": 0.53, "PBEsol": 0.47}, "initial-state_part_in_r²SCAN_eV": 0.46, "final-state_part_in_r²SCAN_eV": 0.03}], "in_r²SCAN": {"bader_charge_without_and_with_the_hole_e": [1.88, 2.29], "correction_for_the_hole's_images_already_included_eV": 1.76}}, {"line": "O 1s", "atom": "O7", "which_is": "surface O bonded to 3 In, and to Si of the species", "atoms_like_it_with_itself": 1, "bond_lengths_ang": {"In": [2.23, 2.36, 2.42], "species Si": [1.65]}, "height_over_the_clean_face's_outermost_heavy_atom_ang": -0.3, "binding_energy_eV": {"r²SCAN": 535.2, "HSE06": 535.16, "PBEsol": 535.27}, "shifts": [{"from": "the substrate's own line", "eV": {"r²SCAN": 1.33, "HSE06": 1.34, "PBEsol": 1.22}, "initial-state_part_in_r²SCAN_eV": 0.74, "final-state_part_in_r²SCAN_eV": 0.59}], "in_r²SCAN": {"bader_charge_without_and_with_the_hole_e": [-1.49, -0.91], "correction_for_the_hole's_images_already_included_eV": 1.92}}], "agreement_of_the_functionals": {"shifts_whose_sign_they_agree_on": 7, "shifts_whose_sign_they_disagree_on": 0, "their_mean_span": "0.08 eV, or 4% of the shifts' mean size"}, "clean_face's_top_atoms'_binding_energies_in_r²SCAN_eV": ["O bonded to H and 2 In, 0.0 Å deep: 535.39", "In bonded to 6 O, 1.2 Å deep: 448.66", "O bonded to H and 3 In, 0.3 Å deep: 536.43", "O bonded to 3 In, 0.8 Å deep: 533.67", "In bonded to 5 O, 1.3 Å deep: 448.44", "O bonded to 4 In, 2.2 Å deep: 533.57", "O bonded to 4 In, 1.9 Å deep: 534.00", "In bonded to 5 O, 1.7 Å deep: 448.78"], "structure": {"about": "In Å, with z along the outward normal. The atoms with lines are numbered, and the rest of the species and the slab's nearest atoms follow.", "cell_ang": [[14.324, 0.0, 0.0], [-7.162, 12.405, 0.0], [0.0, 0.0, 24.0]], "atoms": ["Si1 0.00 0.00 0.00", "Cl2 1.79 -1.08 0.78", "Cl3 -0.75 -3.64 0.97", "Si4 -1.41 -1.72 0.85", "O5 -1.55 0.85 -0.47", "In6 -5.15 1.10 -2.75", "O7 0.49 -0.01 -1.57", "Cl -1.91 -1.10 2.74", "Cl -3.30 -1.81 -0.12", "Cl 0.53 1.72 1.13", "H -1.66 1.70 -0.04", "O -6.95 0.22 -2.15", "O -3.21 1.75 -3.30", "O -5.40 1.09 -4.87", "O -5.25 3.15 -2.06", "In -1.29 1.25 -2.62", "In 2.11 0.99 -2.73", "O -4.73 -1.10 -3.10", "In 0.31 -1.98 -2.87", "H 1.90 2.88 -0.63", "H 3.63 0.04 -0.61", "O 2.11 -0.91 -3.67", "O -1.49 -0.70 -3.44", "In -2.99 -2.28 -2.95", "O 0.46 1.97 -3.67", "O -1.36 3.34 -2.04", "O -1.27 -3.23 -2.24", "O 3.76 0.02 -1.57", "In -6.88 -1.71 -2.98", "In -3.49 2.21 -5.42", "O 2.08 2.96 -1.57", "O 1.83 -3.11 -1.96", "In -4.82 -0.91 -5.49", "In -3.32 3.99 -2.47"]}, "run_times": ["the ground state of a slab in VASP, in PBEsol and then r²SCAN and then HSE06, with its answer to a field (144 atoms): 5,054 s on 16 vCPUs (AMD EPYC).", "a core hole of a slab in VASP, in PBEsol and then r²SCAN and then HSE06, 7 runs (144 atoms): 2,417 to 4,774 s each on 16 vCPUs (AMD EPYC, Intel Xeon)."]}